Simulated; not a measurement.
{"formula": "CsLa3CBr6", "space_group": "C2/m", "property": "spin–orbit splittings at the band edges", "method": {"name": "r²SCAN with spin–orbit coupling", "program": "dft", "known_error": "In our tests on 11 semiconductors with no atom heavier than tellurium, r²SCAN's split-off energies were typically 5% under the measured ones (in Carrier and Wei, arXiv:cond-mat/0403409), while its gaps are usually too narrow, and its spin splittings have had only one test against measurement (Sakano et al., arXiv:1205.3005)."}, "notes": ["The bands, and so the gap, were made self-consistent with spin–orbit coupling, with no atom moved.", "The crystal has an inversion, which with time reversal keeps every level twofold, so no band's spins are split.", "Coordinates of k are in the reciprocal axes of the conventional cell."], "caution": "The crystal's structure or ground state is in some doubt; see the notes after the results.", "structure": {"cell": {"a": 9.012, "b": 17.815, "c": 9.14, "beta": 91.8}, "sites": [["Cs", "4g", 0, 0.1573, 0], ["La", "4h", 0, 0.3275, 0.5], ["La", "4i", 0.2317, 0, 0.5791], ["La", "4i", 0.4147, 0, 0.2314], ["C", "4h", 0, 0.46, 0.5], ["Br", "4i", 0.0869, 0, 0.2777], ["Br", "4i", 0.2842, 0, 0.9057], ["Br", "8j", 0.1117, 0.3338, 0.8193], ["Br", "8j", 0.1829, 0.1668, 0.6075]], "relaxed_in": "r²SCAN+rVV10", "starting_structure": "a guess, made by putting other elements into another crystal's structure, and relaxing or resizing it with learned potentials"}, "values": {"r²SCAN_gap_without_the_coupling_eV": 0.51, "r²SCAN_gap_with_the_coupling_eV": 0.51, "valence_top_at": "zone-boundary point k = (0.5, 0.5, −0.5)", "conduction_bottom_at": "zone-boundary point k = (0.5, 0.5, 0)", "valence_spin_splitting_meV": 0, "valence_spin_splitting_coefficient_α_eV_Å": 0, "conduction_spin_splitting_meV": 0, "conduction_spin_splitting_coefficient_α_eV_Å": 0}, "ground_state": {"method": "r²SCAN+rVV10", "program": "dft", "energy_above_hull_meV_per_atom": 0, "magnetic_order": "none"}, "notes_on_the_results": {"notes": ["Without the coupling, neither edge is a threefold level that lies clear of the other bands, so no split-off energy is given.", "The remaining notes are on the crystal's structure and ground state.", "The crystal's relaxation began in space group P-1 with 22 atoms in the primitive cell, and ended within 0.03 Å of the higher symmetry of space group C2/m.", "In r²SCAN+rVV10, a gap as narrow as this crystal's is often half the real one, or less."]}, "run_times": {"this_property": ["r²SCAN single point (22 atoms, 16 k-points): 40 s on 4 vCPUs (Intel Xeon).", "r²SCAN single point (22 atoms, 60 k-points): 24 s on 16 vCPUs (Intel Xeon).", "r²SCAN single point with band energies, 2 runs (22 atoms, 36 k-points): 35 s (bands at 34 k-points) and 45 s (bands at 68 k-points) on 16 vCPUs (Intel Xeon).", "r²SCAN+SOC single point with band energies (22 atoms, 3×3×3 k-mesh, with a search for the band edges over many further k-points): 81 s on 16 vCPUs (Intel Xeon).", "Together these used 52 vCPU-minutes."]}}